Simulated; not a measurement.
{"formula": "K2NaAlAs2", "space_group": "Ibam", "property": "infrared spectrum", "method": {"name": "r²SCAN+rVV10, from the harmonic vibrations at Γ and the Born charges, with the response to a field in r²SCAN", "program": "dft", "known_error": "In our tests of r²SCAN on 200 measured infrared and Raman lines of 41 crystals, half of the frequencies were within 1.6% and nine in ten within 7%, soft ones worst, but no intensity was compared with a measurement."}, "notes": ["By symmetry, the optical modes are 4Ag + 6B1g + 4B2g + 4B3g, seen in Raman spectra alone; 3B1u + 5B2u + 5B3u, seen in infrared spectra alone; and 2Au, seen in neither.", "Only a few kinds of bond are examined in naming a mode's motion, so it may also stretch others.", "The lines are at their harmonic, transverse frequencies. Stability away from Γ wasn't calculated. Intensities are areas, averaged over directions and for a mole of the formula as it's written. A relative one has the largest as 100, and is null where symmetry forbids the line. Brackets give the direction of the field that is absorbed. Only the main shares of the kinetic energy are given.", "The remaining notes are on the crystal's structure and ground state.", "The gap in r²SCAN+rVV10 is typically 20 to 30% too narrow, by our tests."], "values": {"infrared_active_lines": 13, "strongest_line_cm-1": 264, "its_intensity_km_per_mol": 612, "total_intensity_km_per_mol": 1279, "highest_polar_longitudinal_frequency_cm-1": 335, "lines": [{"frequency_cm-1": 81, "symmetry": "B1g", "relative_intensity": null, "raman_active": true, "kinetic_energy": "As 61%, K 35%"}, {"frequency_cm-1": 83, "symmetry": "B3u (∥ a)", "relative_intensity": 5, "raman_active": false, "kinetic_energy": "K 65%, As 30%"}, {"frequency_cm-1": 88, "symmetry": "Au", "relative_intensity": null, "raman_active": false, "kinetic_energy": "K 99%"}, {"frequency_cm-1": 89, "symmetry": "Ag", "relative_intensity": null, "raman_active": true, "kinetic_energy": "K 92%"}, {"frequency_cm-1": 98, "symmetry": "B1g", "relative_intensity": null, "raman_active": true, "kinetic_energy": "K 95%"}, {"frequency_cm-1": 99, "symmetry": "B1u (∥ c)", "relative_intensity": 13, "raman_active": false, "kinetic_energy": "K 72%, As 21%"}, {"frequency_cm-1": 101, "symmetry": "B3g", "relative_intensity": null, "raman_active": true, "kinetic_energy": "K 93%"}, {"frequency_cm-1": 103, "symmetry": "B2u (∥ b)", "relative_intensity": 7, "raman_active": false, "kinetic_energy": "K 56%, As 25%"}, {"frequency_cm-1": 107, "symmetry": "B2g", "relative_intensity": null, "raman_active": true, "kinetic_energy": "K 62%, Na 20%"}, {"frequency_cm-1": 113, "symmetry": "B3u (∥ a)", "relative_intensity": 6, "raman_active": false, "kinetic_energy": "K 59%, As 34%"}, {"frequency_cm-1": 119, "symmetry": "B2u (∥ b)", "relative_intensity": 1, "raman_active": false, "kinetic_energy": "As 70%, K 23%"}, {"frequency_cm-1": 126, "symmetry": "Ag", "relative_intensity": null, "raman_active": true, "kinetic_energy": "K 56%, As 44%"}, {"frequency_cm-1": 130, "symmetry": "B2g", "relative_intensity": null, "raman_active": true, "kinetic_energy": "As 63%, K 28%"}, {"frequency_cm-1": 131, "symmetry": "B3g", "relative_intensity": null, "raman_active": true, "kinetic_energy": "As 83%"}, {"frequency_cm-1": 133, "symmetry": "B1g", "relative_intensity": null, "raman_active": true, "kinetic_energy": "K 51%, As 43%"}, {"frequency_cm-1": 136, "symmetry": "B2u (∥ b)", "relative_intensity": 18, "raman_active": false, "kinetic_energy": "K 80%, As 18%"}, {"frequency_cm-1": 139, "symmetry": "B3u (∥ a)", "relative_intensity": 3, "raman_active": false, "kinetic_energy": "As 54%, K 46%"}, {"frequency_cm-1": 140, "symmetry": "Ag", "relative_intensity": null, "raman_active": true, "kinetic_energy": "K 51%, As 49%"}, {"frequency_cm-1": 153, "symmetry": "B1g", "relative_intensity": null, "raman_active": true, "kinetic_energy": "As 78%, K 16%"}, {"frequency_cm-1": 155, "symmetry": "B1u (∥ c)", "relative_intensity": 4, "raman_active": false, "kinetic_energy": "Na 88%"}, {"frequency_cm-1": 171, "symmetry": "B2g", "relative_intensity": null, "raman_active": true, "kinetic_energy": "Na 76%"}, {"frequency_cm-1": 172, "symmetry": "Au", "relative_intensity": null, "raman_active": false, "kinetic_energy": "As 99%"}, {"frequency_cm-1": 182, "symmetry": "Ag", "relative_intensity": null, "raman_active": true, "kinetic_energy": "As 99%"}, {"frequency_cm-1": 186, "symmetry": "B3g", "relative_intensity": null, "raman_active": true, "kinetic_energy": "Na 81%, Al 18%"}, {"frequency_cm-1": 195, "symmetry": "B2u (∥ b)", "relative_intensity": 0, "raman_active": false, "kinetic_energy": "Na 69%, As 18%"}, {"frequency_cm-1": 214, "symmetry": "B3u (∥ a)", "relative_intensity": 30, "raman_active": false, "kinetic_energy": "Na 79%, As 18%"}, {"frequency_cm-1": 232, "symmetry": "B1g", "relative_intensity": null, "raman_active": true, "kinetic_energy": "Na 91%"}, {"frequency_cm-1": 258, "symmetry": "B2g", "relative_intensity": null, "raman_active": true, "kinetic_energy": "Al 86%", "motion": "stretches Al–As"}, {"frequency_cm-1": 264, "symmetry": "B1u (∥ c)", "relative_intensity": 100, "raman_active": false, "kinetic_energy": "Al 82%, As 17%", "motion": "stretches Al–As"}, {"frequency_cm-1": 266, "symmetry": "B3g", "relative_intensity": null, "raman_active": true, "kinetic_energy": "Al 75%", "motion": "stretches Al–As"}, {"frequency_cm-1": 324, "symmetry": "B3u (∥ a)", "relative_intensity": 12, "raman_active": false, "kinetic_energy": "Al 83%", "motion": "stretches Al–As"}, {"frequency_cm-1": 328, "symmetry": "B2u (∥ b)", "relative_intensity": 11, "raman_active": false, "kinetic_energy": "Al 82%", "motion": "stretches Al–As"}, {"frequency_cm-1": 335, "symmetry": "B1g", "relative_intensity": null, "raman_active": true, "kinetic_energy": "Al 91%", "motion": "stretches Al–As"}]}, "structure": {"cell": {"a": 6.689, "b": 14.841, "c": 6.433}, "sites": [["K", "8j", 0.2356, 0.1752, 0], ["Na", "4a", 0, 0, 0.25], ["Al", "4b", 0.5, 0, 0.25], ["As", "8j", 0.2022, 0.4051, 0]], "relaxed_in": "r²SCAN+rVV10", "starting_structure": "a calculated one from the Materials Project"}, "ground_state": {"method": "r²SCAN+rVV10", "program": "dft", "energy_above_hull_meV_per_atom": 0, "magnetic_order": "none"}, "notes_on_the_results": {"notes": ["The Born charges, as means over directions and each element's atoms, are 1.12 for K, 0.80 for Na, 1.85 for Al and −2.44 for As. A line's dipole needn't follow from the mean Born charges, since their principal values run from 0.29 to 1.29 for Na, from 0.94 to 3.26 for Al and from −3.09 to −1.50 for As."]}, "run_times": {"this_property": ["r²SCAN+rVV10 finite-difference Γ-point phonons with their ground state (12 atoms, 48 k-points): 47 s on 16 vCPUs (AMD EPYC).", "r²SCAN DFPT permittivity and Born charges with their ground state (12 atoms, 48 k-points, 216-point k-mesh for the density and further k-points of its own for the field's response): 3.1 min on 4 vCPUs (Intel Xeon Platinum 8259CL).", "Together these used 25 vCPU-minutes."]}}